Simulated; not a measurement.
{"formula": "RbKIn2Br4", "space_group": "P2/m", "property": "relaxed structure and formation energy", "method": {"name": "r²SCAN+rVV10", "program": "dft"}, "notes": ["A learned potential took the relaxation's first steps, and DFT finished it. No distortion of lower symmetry was looked for, except any that an order of spins or orbitals brings, so the crystal may be unstable against one.", "The hull is built from a list of measured and predicted phases of these elements, in the same method. Most of those were relaxed by a learned potential and then loosely by DFT, which in a few left the potential's cell as it was.", "A label such as In1 counts that element's sites, in the structure's order.", "The formation energy is relative to bcc Rb, bcc K, fcc In and solid Br₂.", "Our list of phases has no other structure of this formula, so none was compared.", "The gap of a halide in r²SCAN+rVV10 is typically 25 to 35% too narrow, by our tests."], "structure": {"cell": {"a": 8.153, "b": 4.69, "c": 8.132, "beta": 109.38}, "sites": [["Rb", "1a", 0, 0, 0], ["K", "1f", 0, 0.5, 0.5], ["In", "1e", 0.5, 0.5, 0], ["In", "1g", 0.5, 0, 0.5], ["Br", "2m", 0.2491, 0, 0.7439], ["Br", "2n", 0.2536, 0.5, 0.2572]], "relaxed_in": "r²SCAN+rVV10", "before_relaxation": {"source": "a calculated one from the Alexandria database", "space_group": "P2/m", "cell": {"a": 8.283, "b": 4.806, "c": 8.315, "beta": 109.6}, "sites": [["Rb", "1a", 0, 0, 0], ["K", "1f", 0, 0.5, 0.5], ["In", "1e", 0.5, 0.5, 0], ["In", "1g", 0.5, 0, 0.5], ["Br", "2m", 0.2515, 0, 0.7448], ["Br", "2n", 0.2555, 0.5, 0.2585]]}}, "values": {"formation_energy_eV_per_atom": -1.311, "energy_above_hull_meV_per_atom": 59, "cohesive_energy_eV_per_atom": 2.93, "band_gap_eV": 2.76, "gap_is_direct": false, "least_direct_gap_eV": 2.82, "density_g_per_cm3": 3.81, "volume_Å3_per_atom": 36.66, "magnetic_order": "none", "dimensions_of_bonding": 3, "is_polar": false, "nearest_neighbours_Å": {"In–Br": 3.29, "K–Br": 3.3, "Rb–Br": 3.36}, "neighbours": {"Rb": "6 Br at 3.36 Å [RbBr₆ octahedron]", "K": "6 Br at 3.30 Å [KBr₆ octahedron]", "In1": "6 Br at 3.35 Å [InBr₆ octahedron]", "In2": "6 Br at 3.29 Å [InBr₆ octahedron]", "Br1": "3 In (1 at 3.29 and 2 at 3.35 Å), 2 K at 3.30 Å and 1 Rb at 3.36 Å", "Br2": "3 In (2 at 3.29 and 1 at 3.35 Å), 1 K at 3.30 Å and 2 Rb at 3.36 Å"}, "lowest_mixture_of_other_formulas": [{"formula": "RbInBr3", "space_group": "P-3", "share_of_atoms": 0.625, "formation_energy_eV_per_atom": -1.4, "structure_is_by_analogy": true}, {"formula": "KBr", "space_group": "Fm-3m", "share_of_atoms": 0.25, "formation_energy_eV_per_atom": -1.979, "structure_is_from": "the Materials Project"}, {"formula": "In", "share_of_atoms": 0.125}], "energy_above_that_mixture_meV_per_atom": 59}, "notes_on_the_results": {"notes": ["Through its 6 Br, each In shares edges with 6 In. That count leaves out Rb and K.", "No moments survive from a start with parallel spins.", "The band gap is indirect, from the zone-boundary point k = (0, 0.5, 0.5) to the zone-boundary point k = (0.5, 0, 0). The least direct gap lies at the zone-boundary point k = (0.5, 0, 0). Here k is in the reciprocal axes of the conventional cell."], "on_the_method": {"known_error": "On compounds with a large volume per atom in our tests, it missed measured formation enthalpies by 0.06 eV per atom and volumes by 1.7% on average. Its competing phases and elements may have used any of our builds. Put on one zero, their energies agreed within 0.13 meV per atom in nine of ten, but about one magnetic run in fifty ended in another state."}}, "run_times": {"relaxation_and_ground_state": ["The learned potential PET-MAD, first guess at the structure, which DFT may not use (8 atoms): 15 s on 4 vCPUs (AMD EPYC).", "r²SCAN+rVV10 single point (8 atoms, 32 k-points, spin-polarised): 8 s on 4 vCPUs (Intel Xeon).", "r²SCAN+rVV10 relaxation (8 atoms, 32 k-points, 5 steps): 47 s on 4 vCPUs (Intel Xeon).", "r²SCAN+rVV10 relaxation (8 atoms, 120 k-points, 2 steps): 5 s on 16 vCPUs (AMD EPYC).", "r²SCAN+rVV10 single point with band energies (8 atoms, 32 k-points, bands at 98 k-points): 5 s on 16 vCPUs (AMD EPYC).", "r²SCAN+rVV10 single point with band energies (8 atoms, 32 k-points, bands at 25 k-points): 7 s on 4 vCPUs (Intel Xeon).", "Together these used 7.8 vCPU-minutes."]}}